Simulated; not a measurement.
{"formula": "BaSr2Ga2Si2", "space_group": "Immm", "property": "relaxed structure and formation energy", "method": {"name": "r²SCAN", "program": "dft", "known_error": "On alloys and other crystals with few anions or none in our tests, it missed measured formation enthalpies by 0.05 eV per atom and volumes by 1.5% on average. Its competing phases and elements may have used one too. Put on one zero, their energies agreed within 0.13 meV per atom in nine of ten, but about one magnetic run in fifty ended in another state."}, "notes": ["A learned potential took the relaxation's first steps, and DFT finished it. No distortion of lower symmetry was looked for, except any that an order of spins or orbitals brings, so the crystal may be unstable against one.", "The hull is built from a list of measured and predicted phases of these elements, in the same method. Most of those were relaxed by a learned potential and then loosely by DFT, which in a few left the potential's cell as it was.", "The states at the Fermi level are averaged over about 0.1 eV.", "Our list of phases has no other structure of this formula, so none was compared."], "structure": {"cell": {"a": 4.208, "b": 4.945, "c": 19.006}, "sites": [["Ba", "2a", 0, 0, 0], ["Sr", "4j", 0.5, 0, 0.1841], ["Ga", "4i", 0, 0, 0.4336], ["Si", "4j", 0.5, 0, 0.361]], "relaxed_in": "r²SCAN", "before_relaxation": {"source": "a calculated one, made by putting other elements into a structure from the Materials Project or the Crystallography Open Database and relaxing it with the learned potential PET-OMat", "space_group": "Immm", "cell": {"a": 4.263, "b": 4.942, "c": 18.983}, "sites": [["Ba", "2a", 0, 0, 0], ["Sr", "4j", 0.5, 0, 0.1841], ["Ga", "4i", 0, 0, 0.4332], ["Si", "4j", 0.5, 0, 0.3598]]}}, "values": {"formation_energy_eV_per_atom": -0.571, "energy_above_hull_meV_per_atom": 5, "cohesive_energy_eV_per_atom": 3.52, "band_gap_eV": 0.0, "states_at_fermi_level_per_eV_per_atom": 0.27, "unenhanced_sommerfeld_coefficient_mJ_per_K2_per_mol_of_atoms": 0.64, "density_g_per_cm3": 4.27, "volume_Å3_per_atom": 28.25, "magnetic_order": "none", "dimensions_of_bonding": 3, "is_polar": false, "nearest_neighbours_Å": {"Ga–Si": 2.52, "Sr–Ga": 3.33, "Ba–Ga": 3.48}, "neighbours": {"Ba": "8 Ga at 3.48 Å, 4 Si at 3.62 Å, 4 Sr at 4.08 Å and 2 Ba at 4.21 Å", "Sr": "2 Ga at 3.33 Å, 5 Si at 3.36 Å, 2 Ba at 4.08 Å and 6 Sr (4 at 4.10 and 2 at 4.21 Å)", "Ga": "2 Si at 2.52 Å, 1 Ga at 2.52 Å, 2 Sr at 3.33 Å and 4 Ba at 3.48 Å", "Si": "2 Ga at 2.52 Å (113° apart), 5 Sr at 3.36 Å and 2 Ba at 3.62 Å"}, "lowest_mixture_of_other_formulas": [{"formula": "Sr3Ga2Si2", "space_group": "Immm", "share_of_atoms": 0.667, "formation_energy_eV_per_atom": -0.585, "structure_is_by_analogy": true}, {"formula": "Ba3Ga2Si2", "space_group": "Immm", "share_of_atoms": 0.333, "formation_energy_eV_per_atom": -0.558, "structure_is_by_analogy": true}], "energy_above_that_mixture_meV_per_atom": 5}, "notes_on_the_results": {"notes": ["The formation energy is relative to bcc Ba, fcc Sr (ferromagnetic in r²SCAN, unlike the real metal; the moments lower that metal by about 8 meV per Sr atom), α-Ga and diamond Si.", "No moments survive from a start with parallel spins.", "Its electrons could fill whole bands, but these overlap the next by at least 1.40 eV."]}, "run_times": {"relaxation_and_ground_state": ["The learned potential PET-MAD, first guess at the structure, which DFT may not use (7 atoms): 12 s on 4 vCPUs (AMD EPYC).", "r²SCAN single point, 4 runs (7 atoms): from 8 s (48 k-points, spin-polarised) to 14 s (480 k-points) on 4 vCPUs (AMD EPYC), summing to 41 s.", "r²SCAN relaxation, 2 runs (7 atoms): 11 s (240 k-points, 6 steps) and 13 s (480 k-points, 5 steps) on 16 vCPUs (AMD EPYC).", "r²SCAN single point with band energies (7 atoms, 240 k-points, bands at 186 k-points): 12 s on 16 vCPUs (AMD EPYC).", "Together these used 13 vCPU-minutes."]}}